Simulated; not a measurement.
{"formula": "MnTaS4", "space_group": "P2/m", "property": "orbital make-up of the electronic states", "method": {"name": "r²SCAN+rVV10, with Löwdin's projections of the states", "program": "our DFT code", "known_error": "In our tests on 61 crystals, our DFT code and VASP agreed within 0.05 eV on a centre and 1 point on a share nine times in ten, but another choice of orbitals often changes a share by 10 to 60% of itself, and typically moves a centre by 0.1 eV, or by 0.3 for an early metal's d and 0.7 for a metal's p."}, "notes": ["Our DFT code projects the states on free atoms' orbitals, made orthogonal by Löwdin's method, and our own script averages over energy, so counts and shares are approximate.", "A shell's centre is the mean energy of the middle 80% of its filled states, over all its element's atoms, and its marks are the means around their 10% and 90% points. Its count includes its share of the bonds, so a formally empty shell has one too.", "Energies are from the Fermi level, and states are counted down to −12 eV, or −17 for Ta 5d and S 3p. A shell may have gaps between its marks, so its centre is a mean and needn't be a level. Weight in a distant band can pull a mark far out, and the centre too.", "Densities of states are of both spins, and are converged to about 5%, except beside narrow peaks and in dips. Those at the Fermi level are averaged over about 0.1 eV, so beside a steep edge they take in its tail.", "The rest of the states lies in shells that aren't named, such as most elements' outer s, or in no orbital, as between the atoms. Most metals' empty p shells aren't projected on, so their neighbours' counts and shares take in part of that weight.", "These states are calculated without spin–orbit coupling, which would split Ta 5d.", "The remaining notes are on the crystal's structure and ground state.", "Without a U, r²SCAN+rVV10 can turn an insulating sulfide or selenide with moments into a metal, as r²SCAN did GaV₄S₈ in our tests, though most such metals had no gap in HSE06 either.", "r²SCAN+rVV10 can give a metal moments that are too large, or that the real one lacks, and can choose the wrong order."], "structure": {"cell": {"a": 5.943, "b": 3.448, "c": 5.755, "beta": 90}, "sites": [["Mn", "1a", 0, 0, 0], ["Ta", "1e", 0.5, 0.5, 0], ["S", "2m", 0.3263, 0, 0.752], ["S", "2n", 0.1675, 0.5, 0.2396]], "relaxed_in": "r²SCAN+rVV10", "starting_structure": "a calculated one from the Alexandria database"}, "values": {"filled_shells": {"Mn 3d": {"electrons_per_atom": 5.3, "centre_eV": -3.78, "lower_mark_eV": -5.3, "upper_mark_eV": -1.8}, "Ta 5d": {"electrons_per_atom": 3.6, "centre_eV": null, "lower_mark_eV": null, "upper_mark_eV": -1.4}, "S 3p": {"electrons_per_atom": 4.5, "centre_eV": -3.59, "lower_mark_eV": -5.7, "upper_mark_eV": -1.5}}, "states_at_the_fermi_level_per_eV_per_atom": 0.29, "mean_states_per_eV_per_atom_in_ranges_from_the_fermi_level": {"−1.5 to 0 eV": 0.27, "−0.3 to 0 eV": 0.31, "0 to 0.3 eV": 0.37, "0 to 1.5 eV": 0.51}, "shares_at_the_fermi_level_percent": {"S 3p": 40, "Ta 5d": 36, "Mn 3d": 18, "the rest": 6}, "states_at_the_fermi_level_per_eV_per_atom_of_its_element": {"Mn 3d": 0.31, "Ta 5d": 0.62, "S 3p": 0.17}}, "ground_state": {"method": "r²SCAN+rVV10", "program": "our DFT code", "energy_above_hull_meV_per_atom": 27, "magnetic_order": "ferromagnetic"}, "notes_on_the_results": {"notes": ["Part of Ta 5d lies far down, among the s bands, which pull its lower mark down to −11.3 eV, and can pull its centre too, which comes out at −4.65 eV, so neither is given as a value.", "Within 1.5 eV of the Fermi level the density of states, per eV and atom and averaged over about 0.1 eV, is highest (0.68) at +1.10 eV. Within 1.5 eV of the Fermi level it is lowest (0.099) at −0.70 eV."]}, "run_times": {"this_property": ["Our DFT code, r²SCAN+rVV10 single point with density of states (6 atoms, 360 k-points, 2,508-point k-mesh for the density of states, spin-polarised): 37 s on 16 vCPUs (AMD EPYC)."]}}